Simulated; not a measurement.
{"formula": "Ba3(PO4)2", "space_group": "R-3m", "property": "Bader charges", "method": {"name": "r²SCAN, with Bader's analysis of the density", "program": "our DFT code", "known_error": "In our tests on over 100 crystals, our DFT code's and VASP's mean charges of an element differed by 0.01 e in the median, and by about 0.3 e at most, in perchlorates, where our DFT code's match a calculation with all the electrons."}, "notes": ["A Bader charge is not an oxidation state: in a salt it's usually smaller, and in an alloy it also counts how the atoms share the space.", "Our own script averages the atoms' charges, and gives any maximum of the density on a bond between two like atoms of a non-metal or metalloid to those atoms.", "The remaining notes are on the crystal's structure and ground state.", "The gap in r²SCAN is typically 20 to 30% too narrow, by our tests."], "structure": {"cell": {"a": 5.612, "c": 21.065}, "sites": [["Ba", "3a", 0, 0, 0], ["Ba", "6c", 0, 0, 0.2088], ["P", "6c", 0, 0, 0.4075], ["O", "6c", 0, 0, 0.3345], ["O", "18h", 0.1501, 0.8499, 0.5674]], "relaxed_in": "r²SCAN", "starting_structure": "a measured one from the Crystallography Open Database"}, "values": {"mean_charges_e": {"Ba": 1.66, "P": 3.85, "O": -1.58}, "mean_basin_volumes_Å3": {"Ba": 22.6, "P": 2.8, "O": 14.8}}, "ground_state": {"method": "r²SCAN", "program": "our DFT code", "energy_above_hull_meV_per_atom": 0, "magnetic_order": "none"}, "run_times": {"this_property": ["Our DFT code, r²SCAN single point with Bader charges (13 atoms, 196 k-points): 27 s on 4 vCPUs (AMD EPYC)."]}}